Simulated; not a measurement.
{"formula": "CsIrP4O12", "space_group": "P2_1", "property": "Mössbauer parameters", "of": {"nucleus": "193Ir"}, "method": {"name": "r²SCAN", "program": "dft", "known_error": "These runs use's own PAW data, which differ from the ground state's."}, "notes": ["Spin–orbit coupling is left out, which can move the gradients at and beside Ir. In our tests it moved some heavy elements' by next to nothing, and Bi's in Bi₂Se₃ by over half.", "The remaining notes are on the crystal's structure and ground state.", "In our tests on compounds of Rh, Ir, Pd, Pt or Au with oxygen or a halogen, the gap in r²SCAN was typically 30 to 50% narrower than HSE06's, which may itself be too wide.", "With spin–orbit coupling a gap in r²SCAN is usually too narrow, so it needn't be nearer the real one than the gap without."], "values": {"sites": {"Ir": {"isomer_shift_mm_per_s": -2.73, "quadrupole_splitting_mm_per_s": -0.62, "Vzz_1e21_V_per_m2": -4.03, "asymmetry": 0.17, "Vzz_axis": "towards a neighbouring O"}}}, "structure": {"cell": {"a": 5.157, "b": 13.386, "c": 7.628, "beta": 101.01}, "sites": [["Cs", "2a", 0.0919, -0.0055, 0.3361], ["Ir", "2a", -0.0031, 0.2294, 0.9889], ["P", "2a", 0.2866, 0.3135, 0.3561], ["P", "2a", 0.3729, 0.6779, 0.3994], ["P", "2a", 0.4756, 0.8654, 0.943], ["P", "2a", 0.4707, 0.0931, 0.9279], ["O", "2a", 0.1299, 0.7206, 0.2822], ["O", "2a", 0.1345, 0.2266, 0.2588], ["O", "2a", 0.1569, 0.4084, 0.3797], ["O", "2a", 0.2011, 0.0989, 0.9748], ["O", "2a", 0.2093, 0.8598, 0.9947], ["O", "2a", 0.3045, 0.3129, 0.9327], ["O", "2a", 0.3132, 0.6501, 0.9546], ["O", "2a", 0.3519, 0.6159, 0.5538], ["O", "2a", 0.4368, 0.273, 0.5443], ["O", "2a", 0.4408, 0.4797, 0.0515], ["O", "2a", 0.4611, 0.8334, 0.7431], ["O", "2a", 0.4536, 0.1177, 0.7243]], "relaxed_in": "r²SCAN", "starting_structure": "a guess, made by putting other elements into another crystal's structure, and relaxing or resizing it with learned potentials"}, "ground_state": {"method": "r²SCAN", "program": "dft", "energy_above_hull_meV_per_atom": 0, "magnetic_order": "none"}, "notes_on_the_results": {"notes": ["The parameters are for atoms at rest. Velocities are for the γ ray of 73 keV. The splitting has the sign of eQVzz, for the ground level's tabulated quadrupole moment Q of +751 mb (Stone, IAEA, INDC(NDS)-0833, 2021).", "By Löwdin's projections in the DFT code, Ir's d orbitals hold 7.27 electrons, and dxy + dx²−y² − (dxz + dyz)/2 − dz² is −0.01, with z along the axis of Vzz. These counts move charge from anions to cations, so they compare only between sites with like neighbours, and to about 0.03 electron. A positive imbalance makes Vzz more positive, but uneven p orbitals, which aren't counted, often outweigh it.", "The isomer shift is against Ir metal, from the density at the nucleus by a straight line that is fitted to the measured shifts of 7 sites. So few sites make the known error itself unsure, and five of them are complex ions, which we calculated in salts of our own choice."]}, "run_times": {"this_property": ["r²SCAN single point with electric field gradients (36 atoms, 80 k-points): 2.1 min on 4 vCPUs (Intel Xeon).", "r²SCAN single point (36 atoms, 80 k-points): 96 s on 16 vCPUs (Intel Xeon).", "Together these used 34 vCPU-minutes."]}}